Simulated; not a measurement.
{"formula": "ZnF2", "space_group": "P4_2/mnm", "property": "the optical frequencies, with the atoms that move in each", "method": {"name": "lattice dynamics at Γ, starting from the crystal as relaxed in optB88-vdW", "program": "VASP 6.6.1", "run_in": "optB88-vdW", "as_run": ["VASP calculated the vibrations at Γ from displacements in optB88-vdW, for the relaxed crystal."], "in_general": "The harmonic frequencies at the zone centre of the primitive cell are calculated in the ground state's own method and magnetic order, for a metal or an insulator. They leave out the longitudinal shift, anharmonicity and the rest of the zone, so they can't show that a crystal is stable. Against 15 or more crystals' measurements, r²SCAN's and HSE06's highest frequency was typically 2 or 3% off, more if soft. Our DFT code gives the force constants, or VASP the forces on displaced atoms, from which our own scripts take them. The scripts impose the crystal's symmetry and the acoustic sum rule, and find the modes."}, "notes": ["VASP calculated the vibrations at Γ from displacements in optB88-vdW, for the relaxed crystal."], "structure": {"cell": {"a": 4.747, "c": 3.167}, "sites": [["Zn", "2a", 0, 0, 0], ["F", "4f", 0.3033, 0.3033, 0]], "relaxed_in": "optB88-vdW", "starting_structure": "a measured one from the Crystallography Open Database"}, "values": {"lowest_optical_vibration_at_Γ_in_cm⁻¹": 49, "highest_vibration_at_Γ_without_the_longitudinal_shift_in_cm⁻¹": 501}, "notes_on_the_results": {"notes": ["Optical vibrations at Γ in cm⁻¹, each with the element that has the largest share of its kinetic energy: 49 (100% F), 114 (84% Zn), 157 (×2, 73% F), 236 (×2, 100% F), 238 (×2, 98% Zn), 240 (100% F), 283 (63% F), 328 (100% F), 347 (84% F), 373 (×2, 88% F), 501 (100% F). In a polar crystal these are the transverse frequencies.", "Each element's frequency in cm⁻¹, if one of its atoms moved in every primitive cell, all in step, with the other atoms held, as a root mean square over sites and directions: Zn 190 and F 284. That leaves out the forces between an atom and its own copies, the nearest 3.2 Å away, so an atom that moved alone could be far faster. The root mean square of all the frequencies at Γ, with the three acoustic ones as zero, is 256 cm⁻¹."]}, "run_times": {"this_calculation": ["VASP, optB88-vdW forces in one displaced cell for Γ phonons, 5 runs (6 atoms, 175 k-points): 30 to 78 s each on 16 vCPUs, summing to 4.5 min."]}}